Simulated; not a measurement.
{"formula": "Gd2AlGe2", "space_group": "C2/c", "property": "surface energy and work function", "of": {"face": "(1 0 0)", "termination": "half a plane of Al, with Ge at 1.35 Å beneath it as cut"}, "method": {"name": "r²SCAN on a slab", "program": "dft", "known_error": "In our r²SCAN tests on four faces of Fe and Ni, work functions were 0.25 to 1.0 eV too low, and Fe's mean surface energy matched measurement; other magnets' are untested."}, "notes": ["The slab was started in the crystal's magnetic order, and no other was tried at the face.", "The surface stress is rough: in our test on one face of a metal, it went from 0.8 to 1.9 N/m with the mesh and the thickness.", "The moments are sizes, for each element's outermost atoms, however deep those lie. Each is within a sphere whose radius is about 0.4 of its atom's shortest bond, so a change in that bond at the face changes the value by that alone.", "The cut leaves half of one plane on each side, and a face that ends in a whole plane can have very different values.", "The cut breaks 13.7 Gd–Al (3.25 to 3.50 Å), 9.1 Al–Ge (2.63 to 2.68 Å), 9.1 Gd–Gd (3.56 to 3.71 Å) and 9.1 Gd–Ge (3.13 Å) bonds per nm², for the two new faces together.", "The slab is bare and stoichiometric. A learned potential (PET-OMat, with Tb for Gd) chose its cut and starting positions, from which r²SCAN relaxed it. A reconstruction may have been missed, and no other thickness was tried.", "The remaining notes are on the crystal's structure and ground state.", "r²SCAN can choose the wrong magnetic order in a metal."], "values": {"surface_energy_J_per_m2": 1.12, "work_function_eV": 3.92, "tensile_surface_stress_averaged_over_directions_N_per_m": 0.6, "outer_atoms_move_out_from_slab_middle_A": {"Al": -0.41}, "moment_within_spheres_of_topmost_atoms_μB": {"Gd": 7.19}, "their_moment_within_spheres_in_the_crystal_μB": {"Gd": 7.21}}, "structure": {"cell": {"a": 10.205, "b": 5.667, "c": 7.755, "beta": 104.97}, "sites": [["Gd", "8f", 0.1456, 0.1289, 0.1476], ["Al", "4e", 0, 0.659, 0.25], ["Ge", "8f", 0.1366, 0.3716, 0.4981]], "relaxed_in": "r²SCAN", "starting_structure": "a measured one from the Crystallography Open Database", "slab": {"atoms": 30, "thickness_A": 14.8, "surface_cell": {"a": 5.67, "b": 7.76, "gamma": 90.0}}}, "ground_state": {"method": "r²SCAN", "program": "dft", "energy_above_hull_meV_per_atom": 0, "magnetic_order": "ferromagnetic"}, "notes_on_the_results": {"notes": ["Another cut of this face gives 1.01 J/m²."]}, "run_times": {"this_property": ["The learned potential PET-OMat, first guess at the structure, which DFT may not use (10 atoms): 9 s on 4 vCPUs (AMD EPYC).", "The learned potential PET-OMat, screening and relaxations of candidate slabs, 3 runs (at most 96 atoms): from 34 s (1 face) to 3.0 min (15 faces) on 16 vCPUs (AMD EPYC), summing to 4.2 min.", "r²SCAN relaxation in a fixed cell, 5 runs (spin-polarised, cell with vacuum): from 78 s (30 atoms, 35 k-points, 5 steps) to 4.6 min (40 atoms, 28 k-points, 5 steps) on 16 vCPUs (AMD EPYC), summing to 13 min.", "r²SCAN single point, 9 runs (spin-polarised): from 53 s (10 atoms, 900 k-points) to 4.1 min (40 atoms, 60 k-points, cell with vacuum) on 16 vCPUs (AMD EPYC), summing to 22 min.", "Together these used 11 vCPU-hours.", "These runs were for 5 cuts of its faces together."]}}